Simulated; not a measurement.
{"formula": "Ba3Ru2TaO9", "space_group": "P6_3/mmc", "property": "electric field gradients and quadrupole couplings", "method": {"name": "r²SCAN", "program": "dft", "known_error": "In our tests on 74 crystals, none a known magnet or with a U, 83 quadrupole couplings lay typically 10% from the measured ones, but small ones can be far off, and in four salts with nearly degenerate d orbitals Fe's Mössbauer splittings were mostly 1.6 to 3 times too large."}, "notes": ["The gradients are for atoms at rest. Vzz is the tensor's principal value of largest size. A coupling is the size of eQVzz/h, for the isotope's tabulated quadrupole moment Q (Stone, IAEA, INDC(NDS)-0833, 2021). A site's number counts its element's sites in the structure's order.", "Spin–orbit coupling is left out, which can move the gradients at and beside Ta. In our tests it moved some heavy elements' by next to nothing, and Bi's in Bi₂Se₃ by over half.", "The gradients are those of the magnetic state, whose order, uneven filling of the orbitals or slight distortion can give a site a gradient or an asymmetry that the structure's symmetry forbids. Where it makes a site's atoms differ, the largest is given. An NQR line leaves out the hyperfine field of that order, which would split it.", "The remaining notes are on the crystal's structure and ground state.", "Without a U, r²SCAN can turn an insulating oxide or halide with moments into a metal.", "r²SCAN can give a metal moments that are too large, or that the real one lacks, and can choose the wrong order."], "caution": "Some of these results are doubtful; see the notes after them.", "structure": {"cell": {"a": 5.753, "c": 14.173}, "sites": [["Ba", "2b", 0, 0, 0.25], ["Ba", "4f", "1/3", "2/3", 0.0945], ["Ru", "4f", "1/3", "2/3", 0.6636], ["Ta", "2a", 0, 0, 0], ["O", "6h", 0.5084, 0.0168, 0.25], ["O", "12k", 0.1639, 0.3278, 0.5802]], "relaxed_in": "r²SCAN", "starting_structure": "a guess, made by putting other elements into another crystal's structure, and relaxing or resizing it with learned potentials"}, "values": {"sites": {"Ba1": {"Vzz_1e21_V_per_m2": 2.3, "asymmetry": 0.0, "isotope": "137Ba", "quadrupole_coupling_size_MHz": 13.1, "highest_NQR_line_MHz": 6.56}, "Ba2": {"Vzz_1e21_V_per_m2": 2.46, "asymmetry": 0.0, "isotope": "137Ba", "quadrupole_coupling_size_MHz": 14.0, "highest_NQR_line_MHz": 7.02}, "Ru": {"Vzz_1e21_V_per_m2": 14.9, "asymmetry": 0.0, "isotope": "101Ru", "quadrupole_coupling_size_MHz": 166, "highest_NQR_line_MHz": 49.9}, "Ta": {"Vzz_1e21_V_per_m2": 3.78, "asymmetry": 0.0, "isotope": "181Ta", "quadrupole_coupling_size_MHz": 289, "highest_NQR_line_MHz": 62.0}, "O1": {"Vzz_1e21_V_per_m2": -8.16, "asymmetry": 0.25, "Vzz_axis": "at right angles to c", "isotope": "17O", "quadrupole_coupling_size_MHz": 5.05, "highest_NQR_line_MHz": 1.5}, "O2": {"Vzz_1e21_V_per_m2": 5.4, "asymmetry": 0.18, "Vzz_axis": "along its bonds to Ru and Ta", "isotope": "17O", "quadrupole_coupling_size_MHz": 3.34, "highest_NQR_line_MHz": 0.996}}}, "ground_state": {"method": "r²SCAN", "program": "dft", "energy_above_hull_meV_per_atom": 0, "magnetic_order": "ferromagnetic", "kind_of_order_is_decided_in_this_method": false}, "notes_on_the_results": {"notes": ["By Löwdin's projections, O1's p orbital along the axis of Vzz holds 1.75 electrons, and the two across it 1.56 each on average; O2's p orbital along the axis of Vzz holds 1.57 electrons, and the two across it 1.70 each on average. These counts move charge from anions to cations, so they compare only between sites with like neighbours, and to about 0.03 electron. In our tests an imbalance of under 0.2 electron followed the gradient poorly.", "At Ba1, Ba2, Ru and Ta, a coarser mesh of k-points may change the gradient by up to a quarter, or by 0.04 × 10²¹ V/m² where it is small.", "The remaining notes are on the crystal's structure and ground state.", "The magnetic order is undecided, since the lowest states are too close to rank with confidence.", "The Ru ions lie on a symmetry axis and, by a rough count from the net moment, may have their d level partly filled, and no run started from a Jahn–Teller distortion that alternates from ion to ion. So r²SCAN could have missed a gap that needs such a distortion, or an order of the orbitals or charges."]}, "run_times": {"this_property": ["r²SCAN single point with electric field gradients, 2 runs (30 atoms, spin-polarised): 25 s (147 k-points) and 35 s (324 k-points) on 16 vCPUs (AMD EPYC).", "r²SCAN single point (30 atoms, 324 k-points, spin-polarised): 62 s on 16 vCPUs (AMD EPYC).", "Together these used 33 vCPU-minutes."]}}